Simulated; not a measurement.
{"formula": "Ca12MgAg6", "space_group": "Im-3", "property": "orbital make-up of the electronic states", "method": {"name": "r²SCAN, with Löwdin's projections of the states", "program": "our DFT code", "known_error": "In our tests on 61 crystals, our DFT code and VASP agreed within 0.05 eV on a centre and 1 point on a share nine times in ten, but another choice of orbitals often changes a share by 10 to 60% of itself, and typically moves a centre by 0.1 eV, or by 0.3 for an early metal's d and 0.7 for a metal's p."}, "notes": ["Our DFT code projects the states on free atoms' orbitals, made orthogonal by Löwdin's method, and our own script averages over energy, so counts and shares are approximate.", "A shell's centre is the mean energy of the middle 80% of its filled states, over all its element's atoms, and its marks are the means around their 10% and 90% points. Its count includes its share of the bonds, so a formally empty shell has one too.", "Energies are from the Fermi level, and states are counted down to −12 eV. A shell may have gaps between its marks, so its centre is a mean and needn't be a level. Weight in a distant band can pull a mark far out, and the centre too.", "Densities of states are of both spins, and are converged to about 5%, except beside narrow peaks and in dips. Those at the Fermi level are averaged over about 0.1 eV, so beside a steep edge they take in its tail.", "The empty d shell of Ca is projected on for the shares, and not for the counts.", "The d shell of Ca is wide enough to take in part of the neighbours' states, so its weight at the Fermi level can be too high."], "caution": "Some of these results are doubtful; see the notes after them.", "structure": {"cell": {"a": 10.651}, "sites": [["Ca", "24g", 0, 0.1821, 0.297], ["Mg", "2a", 0, 0, 0], ["Ag", "12e", 0.1282, 0, 0.5]], "relaxed_in": "r²SCAN", "starting_structure": "a calculated one from the Alexandria database"}, "values": {"filled_shells": {"Ag 4d": {"electrons_per_atom": 9.9, "centre_eV": -5.15, "lower_mark_eV": -5.7, "upper_mark_eV": -4.7}}, "states_at_the_fermi_level_per_eV_per_atom": 0.87, "mean_states_per_eV_per_atom_in_ranges_from_the_fermi_level": {"−1.5 to 0 eV": 0.49, "−0.3 to 0 eV": 0.61, "0 to 0.3 eV": 0.96, "0 to 1.5 eV": 0.87}, "shares_at_the_fermi_level_percent": {"Ca 3d": 55, "Ag 4d": 1, "the rest": 44}, "states_at_the_fermi_level_per_eV_per_atom_of_its_element": {"Ca 3d": 0.76, "Ag 4d": 0.023}}, "ground_state": {"method": "r²SCAN", "program": "our DFT code", "energy_above_hull_meV_per_atom": 47, "magnetic_order": "none"}, "notes_on_the_results": {"notes": ["Within 1.5 eV of the Fermi level the density of states, per eV and atom and averaged over about 0.1 eV, is highest (1.53) at the upper end of that range. Within 1.5 eV of the Fermi level it is lowest (0.25) at −1.25 eV.", "The rest of the states lies in shells that aren't named, such as most elements' outer s, or in no orbital, as between the atoms. At the Fermi level it is so large that the named shells are a poor description. Most metals' empty p shells aren't projected on, so their neighbours' counts and shares take in part of that weight."]}, "run_times": {"this_property": ["Our DFT code, r²SCAN single point with density of states, 2 runs (19 atoms, 5×5×5 k-mesh, 9×9×9 k-mesh for the density of states): 23 to 94 s each on 16 vCPUs.", "Of these, the runs added for the analysis of the shells (methods run: r²SCAN) used 25 vCPU-minutes.", "Of these, the runs added for the analysis of the Fermi level (methods run: r²SCAN) used 6.1 vCPU-minutes.", "A calculation may also rest on runs that weren't added for it."]}}